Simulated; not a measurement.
{"formula": "Sr4SbAsO", "space_group": "I4mm", "property": "Seebeck coefficient against doping and temperature", "of": {"carriers": "holes"}, "method": {"name": "Boltzmann equation at a constant relaxation time, on HSE06's bands with spin–orbit coupling, as our own script fitted them to its levels and r²SCAN's", "program": "The DFT code and BoltzTraP2 26.3.1", "known_error": "In our only tests with gaps over 1 eV in r²SCAN, on three oxides and TiCoSb, whose gaps reach 2.2 eV, it fell short of all 14 measured coefficients, typically by a third. Our checks add no k-points between the lines that a note describes, so a value can occasionally be off by several times what they show, above all where many bands cross near an edge, as in a supercell."}, "notes": ["Each mass is that of one parabolic band with as many holes and the same conductivity or Seebeck coefficient.", "While one sign of carrier conducts, the coefficient depends on how the relaxation time changes with energy, and not on its length. The second set of values has scattering in proportion to the density of states, which in doped crystals missed measurements by more, nearly always falling short, and sometimes had the wrong sign.", "The highest power factor is sought among the dopings of 10¹⁷ to 10²¹ per cm³ that give the coefficient the carriers' own sign, and leave the Fermi level within 0.5 eV of the gap.", "Doping only moves the Fermi level in the static crystal's bands, which is crude at 10²¹ per cm³. Phonon drag and polarons are left out, and whether the crystal can be so doped or so heated isn't calculated.", "The remaining notes are on the crystal's structure and ground state.", "The gap in r²SCAN+rVV10 is typically 20 to 30% too narrow, by our tests.", "With spin–orbit coupling a gap in r²SCAN+rVV10 is usually too narrow, so it needn't be nearer the real one than the gap without."], "caution": "Some of these results are doubtful; see the notes after them.", "values": {"net_doping_per_cm3": [1e+18, 1e+19, 1e+20, 1e+21], "seebeck_coefficient_microvolt_per_K": {"300 K": [459, 266, 100, 31], "600 K": [556, 359, 177, 59], "900 K": [619, 422, 232, 89]}, "seebeck_coefficient_with_scattering_by_density_of_states_microvolt_per_K": {"300 K": [400, 210, 57, -2], "600 K": [493, 296, 115, 1], "900 K": [548, 351, 161, 15]}, "seebeck_coefficient_by_axis_microvolt_per_K": {"a": {"300 K": [459, 266, 99, 31], "600 K": [554, 358, 174, 59], "900 K": [617, 420, 230, 90]}, "c": {"300 K": [466, 278, 165, 30], "600 K": [621, 425, 241, 60], "900 K": [671, 473, 277, 87]}}, "conductivity_over_relaxation_time_1e18_per_ohm_m_s": {"300 K": [0.06, 0.59, 5.0, 28], "600 K": [0.048, 0.47, 4.3, 26], "900 K": [0.039, 0.38, 3.6, 24]}, "conductivity_over_relaxation_time_by_axis_1e18_per_ohm_m_s": {"a": {"300 K": [0.089, 0.87, 7.3, 39], "600 K": [0.07, 0.69, 6.2, 37], "900 K": [0.056, 0.56, 5.2, 34]}, "c": {"300 K": [0.0033, 0.032, 0.3, 4.6], "600 K": [0.0037, 0.037, 0.4, 4.2], "900 K": [0.004, 0.04, 0.41, 3.7]}}, "undoped_seebeck_coefficient_microvolt_per_K": {"900 K": -306}, "undoped_seebeck_coefficient_with_scattering_by_density_of_states_microvolt_per_K": {"900 K": -744}, "undoped_seebeck_coefficient_by_axis_microvolt_per_K": {"a": {"900 K": -268}, "c": {"900 K": -726}}, "undoped_conductivity_over_relaxation_time_1e18_per_ohm_m_s": {"900 K": 0.00024}, "undoped_conductivity_over_relaxation_time_by_axis_1e18_per_ohm_m_s": {"a": {"900 K": 0.00033}, "c": {"900 K": 6.1e-05}}, "undoped_carriers_of_each_sign_per_cm3": {"900 K": 2100000000000000.0}, "fermi_level_below_the_valence_band_top_eV": {"300 K": [-0.07, -0.01, 0.08, 0.32], "600 K": [-0.21, -0.09, 0.05, 0.3], "900 K": [-0.37, -0.19, 0.0, 0.28]}, "conductivity_mass_in_electron_masses": {"300 K": [0.47, 0.48, 0.57, 1.0], "600 K": [0.59, 0.6, 0.66, 1.1], "900 K": [0.73, 0.73, 0.78, 1.2]}, "seebeck_mass_in_electron_masses": {"300 K": [0.77, 0.77, 0.77, 1.0], "600 K": [0.81, 0.82, 0.84, 1.0], "900 K": [0.88, 0.88, 0.91, 1.1]}, "highest_power_factor_over_relaxation_time_1e10_W_per_m_K2_s": {"300 K": 5.6, "600 K": 14, "900 K": 23}, "doping_at_that_power_factor_per_cm3": {"300 K": 4e+19, "600 K": 2e+20, "900 K": 3e+20}, "seebeck_coefficient_at_that_power_factor_microvolt_per_K": {"300 K": 154, "600 K": 144, "900 K": 151}, "gap_of_these_bands_eV": 1.6}, "structure": {"cell": {"a": 4.871, "c": 17.063}, "sites": [["Sr", "2a", 0, 0, 0], ["Sr", "2a", 0, 0, 0.3498], ["Sr", "4b", 0, 0.5, 0.1608], ["Sb", "2a", 0, 0, 0.8039], ["As", "2a", 0, 0, 0.5317], ["O", "2a", 0, 0, 0.1465]], "relaxed_in": "r²SCAN+rVV10", "starting_structure": "a calculated one, made by putting other elements into a structure from the Materials Project or the Crystallography Open Database and relaxing it with the learned potential PET-OMat"}, "ground_state": {"method": "r²SCAN+rVV10", "program": "dft", "energy_above_hull_meV_per_atom": 0, "magnetic_order": "none"}, "notes_on_the_results": {"notes": ["The bands are r²SCAN's, corrected by a fit to HSE06's own levels at 49 k-points. Near the edges the fit misses a point that is left out of it by about 5 meV, on average.", "The bands have a gap of 1.60 eV, against a gap of 1.37 eV in r²SCAN with spin–orbit coupling.", "Within 0.3 eV of their top, the valence bands have maxima at Γ (one valley) and at Γ (one valley, 0.12 eV lower).", "The sums count the calculated bands' states within 1.2 eV of the band edges, with BoltzTraP2's limit on the Fermi function's argument (fd._FD_XMAX) set to 60. For the second set, our script finds the mean squared velocity at each energy in bins of 0.005 meV, on up to eight randomly shifted k-meshes.", "BoltzTraP2 interpolated the bands from 178 k-points that symmetry leaves distinct, and misses further points near the edges by about 1 meV. The crystal's lattice planes lie up to 8.5 Å apart, so each k-point near a band edge was put on a line of 12 across the zone, at right angles to those planes. As a check, the sums were repeated with lines of half as many, and with a Fourier series that is smoother from one line to the next, each time with other random shifts. That changes the given tables of Seebeck coefficients and conductivities by 3% or less, with a coefficient's size taken as at least 86 μV/K and at most 500.", "The undoped values hang on the gap, and the coefficient above all on the assumption that electrons and holes have the same relaxation time. At 900 K they hold only for a perfect crystal, since a real one's defects can outnumber so few carriers. At 300 and 600 K so few carriers cross the gap that they aren't given.", "The values without an axis are for grains of all orientations side by side. It can conduct under 5% as well along c as it does at best, so the coefficient there is of little use."]}, "run_times": {"this_property": ["r²SCAN single point, 2 runs (7 atoms): 9 s (75 k-points) and 14 s (243 k-points) on 4 vCPUs (AMD EPYC).", "r²SCAN single point with band energies, 6 runs (7 atoms, 75 k-points): from 7 s (bands at 6 k-points) to 19 s (bands at 50 k-points) on 4 vCPUs (AMD EPYC), summing to 62 s.", "r²SCAN+SOC single point with band energies, 3 runs (7 atoms, 75 k-points): from 12 s (bands at 30 k-points) to 14 s (bands at 35 k-points) on 16 vCPUs (AMD EPYC), summing to 40 s.", "r²SCAN+SOC single point with band energies, 2 runs (7 atoms, 75 k-points): 17 s (bands at 6 k-points) and 22 s (bands at 9 k-points) on 4 vCPUs (AMD EPYC).", "Gaussian-process model of a hybrid's correction to the bands, 3 runs: 1 to 3 s each on 4 vCPUs (AMD EPYC), summing to 6 s.", "HSE06+SOC single point with band energies, 2 runs (7 atoms, 25 k-points, light settings): 82 s (bands at 19 k-points) and 2.2 min (bands at 24 k-points) on 16 vCPUs (AMD EPYC).", "r²SCAN+SOC single point with band energies (7 atoms, 75 k-points, bands at 95 k-points): 83 s on 16 vCPUs (Intel Xeon).", "BoltzTraP2, band interpolation and Boltzmann transport, 3 runs (7 atoms, 20 bands): from 21 s (116 irreducible k-points) to 27 s (178 irreducible k-points) on 4 vCPUs (AMD EPYC), summing to 74 s.", "BoltzTraP2, band interpolation and search for valleys (7 atoms, 20 bands, 89 irreducible k-points): 4 s on 4 vCPUs (AMD EPYC).", "Together these used 1.7 vCPU-hours."]}}